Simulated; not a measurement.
{"formula": "SrNiRhSb2", "space_group": "P4/nmm", "property": "magnetic moments under pressure", "method": {"name": "r²SCAN, from cells of slightly less and more volume with the shape and atoms relaxed, at 0 K", "program": "dft", "known_error": "In our tests of r²SCAN on three strongly magnetic metals, the net moment's fall with pressure was within 12% of the measured one in two of them, but three times too small in YFe₂, and in 29 crystals whose d ln m/d ln V was 1 or more, another meta-GGA found no magnetic order in half, and typically differed by a factor of two in the rest."}, "notes": ["The values leave out spin–orbit coupling.", "The remaining notes are on the crystal's structure and ground state.", "The magnetic orders were compared without spin–orbit coupling, which is strong on Rh, and can change which is lowest."], "caution": "The crystal's structure or ground state is in some doubt; see the notes after the results.", "structure": {"origin_choice": 2, "cell": {"a": 4.523, "c": 10.365}, "sites": [["Sr", "2c", 0.25, 0.25, 0.249], ["Ni", "2c", 0.25, 0.25, 0.6194], ["Rh", "2a", 0.75, 0.25, 0], ["Sb", "2b", 0.75, 0.25, 0.5], ["Sb", "2c", 0.25, 0.25, 0.8657]], "relaxed_in": "r²SCAN", "starting_structure": "a calculated one from the Open Quantum Materials Database"}, "values": {"log_moment_slope_with_log_volume": 2.63, "hydrostatic_bulk_modulus_GPa": 90.9}, "ground_state": {"method": "r²SCAN", "program": "dft", "energy_above_hull_meV_per_atom": 0, "magnetic_order": "ferromagnetic", "kind_of_order_is_decided_in_this_method": false}, "notes_on_the_results": {"notes": ["With 2% less and more volume (steps of 0.02 in ln V), and the shape and atoms relaxed, in the same magnetic order, the pressure changes by +1.91 and −1.73 GPa, which is a bulk modulus of 90.9 GPa. Each 1% of volume changes a by 0.37% and c by 0.27%.", "The integral of the spin density's size, which is 0.08 μB per atom, changes by −5.60% when squeezed and by +4.91% when stretched, so d ln m/d ln V is 2.63. The net moment changes by −0.020 and +0.018 μB per formula unit.", "The remaining notes are on the crystal's structure and ground state.", "The magnetic order is undecided, since the lowest states are too close to rank with confidence. DFT often gives a metal weak moments that the real one lacks, so this one's may not be real."]}, "run_times": {"this_property": ["r²SCAN relaxation in a fixed cell, 5 runs (10 atoms, 432 k-points, spin-polarised): from 18 s (1 step) to 36 s (4 steps) on 16 vCPUs (AMD EPYC), summing to 2.1 min."]}}